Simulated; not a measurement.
{"formula": "BaInBi", "space_group": "P3m1", "property": "band gap", "method": {"name": "HSE06, without phonons or spin–orbit coupling, but for the values that name the coupling", "program": "dft", "known_error": "In our tests on 56 compounds of Tl, Pb or Bi, HSE06 without spin–orbit coupling missed the measured gap by 0.5 eV on average, and was usually too wide."}, "notes": ["HSE06's band edges were sought on its k-mesh, at points where the ground state's bands lie at or near their edges, and where its own levels pointed to a narrower gap. So a place that symmetry doesn't fix is usually taken from those bands, and is only rough.", "The change that spin–orbit coupling makes to the gap is from HSE06 made self-consistent with it.", "The gap with the coupling is the one to compare with measurement.", "In our tests on 16 gaps under 4 eV, HSE06 with the coupling was 0.2 eV narrower than measured on average, and it can be 1 eV narrower in an ionic crystal.", "Coordinates of k are in the reciprocal axes of the conventional cell.", "The remaining notes are on the crystal's structure and ground state.", "The ground state's two gaps alone don't show whether spin–orbit coupling has inverted the bands."], "caution": "Some of these results are doubtful; see the notes after them.", "structure": {"cell": {"a": 4.881, "c": 5.402}, "sites": [["Ba", "1a", 0, 0, 0], ["In", "1b", "1/3", "2/3", 0.3742], ["Bi", "1c", "2/3", "1/3", 0.5986]], "relaxed_in": "r²SCAN+rVV10", "starting_structure": "a calculated one from the Alexandria database"}, "values": {"band_gap_eV": 0.63, "gap_type": "indirect", "valence_top_at": "near k = (0.16, 0, 0.3)", "conduction_bottom_at": "near k = (0.08, 0.08, 0.5)", "least_direct_gap_eV": 0.69, "least_direct_gap_at": "near k = (0.16, 0, 0.3)", "band_gap_with_spin_orbit_eV": 0.28, "gap_type_with_spin_orbit": "indirect, but nearly direct", "least_direct_gap_with_spin_orbit_eV": 0.3}, "ground_state": {"method": "r²SCAN+rVV10", "program": "dft", "energy_above_hull_meV_per_atom": 48, "band_gap_eV": 0.54, "band_gap_with_spin_orbit_eV": 0.25, "magnetic_order": "none"}, "notes_on_the_results": {"notes": ["At their nearest, the two edges' k-points lie 0.26 Å⁻¹ apart.", "In so narrow a gap the coupling may have inverted the bands, which this calculation doesn't check."]}, "run_times": {"this_property": ["HSE06 single point with band energies (3 atoms, 144 k-points, bands at 6 k-points): 19 s on 16 vCPUs (AMD EPYC).", "HSE06+SOC single point with band energies, 4 runs (3 atoms, 144 k-points): from 2.0 min (bands at 8 k-points) to 3.2 min (bands at 4 k-points) on 16 vCPUs (AMD EPYC), summing to 10 min.", "Together these used 2.8 vCPU-hours."]}}